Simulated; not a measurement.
{"material": "amorphous Al₇₅Si₁₀Y₁₀Sc₅ oxide", "family": "silicate, aluminate and oxynitride glasses", "design": {"Al": 75, "Mg": 0, "Sr": 0, "La": 0, "Y": 10, "Sc": 5, "Ta": 0, "Ti": 0, "nitrogen": 0}, "nominal_atomic_percent": {"Al": 29.41, "Si": 3.92, "Y": 3.92, "Sc": 1.96, "O": 60.78}, "method": "A learned potential (a NEP fitted to r²SCAN) cooled 16 melts of about 400 atoms from 3330 K at 7 K/ps in LAMMPS. Anions were kept from pairing in the melts, and any percentage of N in the name is of the anions. The densities and neighbours are the potential's, at 300 K, over the 16 that stayed amorphous. The mean coordination counts the anions around a cation, which lie within 2.4 Å of Al, 2.75 Å of Sc, 2.1 Å of Si and 3 Å of Y. The neighbours are counted in the same way. The rest are means over small cells, which the potential quenched faster. r²SCAN in the DFT code relaxed the atoms without spin, in a cell whose volume the potential had set, and HSE06 was run on the result. A gap lies between a cell's highest filled and lowest empty levels at Γ, so tail and defect states count. The formation energy is from the elements' crystals and O₂ and N₂ molecules, with no correction. The quench is many orders of magnitude faster than any real melt's, and the glass has no hydrogen or pores, so a deposited film may be denser or lighter. This composition may crystallise or unmix when it is really melted.", "check_against_measurements": {"summary": "This method's density was compared with 56 measurements on bulk silicate, aluminate and oxynitride glasses, of which 23 were new after the potential's last refit. It was 4% low on average and 11% low at worst, in the only glass with Ta, and a change between two glasses was off by 3.7% (root mean square). Only one glass had Ti, and every one with nitrogen also had Mg, Sr, Sc, Y or La. The number density is the same quantity over the known mean mass, so it has the same errors. No deposited film was compared, and nor was any gap, formation energy or coordination number.", "properties": {"density": {"bar": "met", "least_change_taken_as_resolved": "8%"}, "number density": {"bar": "met", "least_change_taken_as_resolved": "8%"}}}, "density_g_per_cm3": {"mean": 3.201, "standard_error": 0.008}, "atoms_per_nm3": {"mean": 83.338, "standard_error": 0.183}, "mean_coordination": {"mean": 4.693, "standard_error": 0.009}, "formation_energy_ev_per_atom": {"mean": -3.208, "standard_error": 0.007}, "r2scan_gap_ev": {"mean": 4.245, "standard_error": 0.086}, "hse06_gap_ev": {"mean": 5.323, "standard_error": 0.09}, "each_glass_density_g_per_cm3": [3.154, 3.229, 3.21, 3.212, 3.147, 3.166, 3.179, 3.175, 3.263, 3.215, 3.236, 3.195, 3.237, 3.192, 3.19, 3.217], "neighbours": {"Al": {"O": {"number": 4.438, "distance_angstrom": 1.823}}, "Sc": {"O": {"number": 5.736, "distance_angstrom": 2.16}}, "Si": {"O": {"number": 4.016, "distance_angstrom": 1.637}}, "Y": {"O": {"number": 6.765, "distance_angstrom": 2.389}}}, "small_cells": {"asked": 6, "relaxed": 6, "with_hse06": 6, "whose_relaxation_ended_early": 0, "with_crystalline_order": 0}, "run_times": ["a learned potential's quench at 7 K/ps in LAMMPS, 4 melts to a run, 4 runs (398 to 403 atoms): 2,789 to 3,790 s each on 4 vCPUs (AMD EPYC, Intel Xeon).", "a learned potential's quench of 6 small cells in LAMMPS (79 atoms): 315 s on 4 vCPUs (AMD EPYC).", "r²SCAN relaxation, 6 runs (79 atoms): 10 to 28 s each on 16 vCPUs (AMD EPYC, Intel Xeon).", "r²SCAN single point, 6 runs (79 atoms): 5 to 12 s each on 16 vCPUs (AMD EPYC, Intel Xeon).", "HSE06 single point, 6 runs (79 atoms): 11 to 34 s each on 16 vCPUs (AMD EPYC, Intel Xeon)."]}